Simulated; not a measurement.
{"formula": "WCr4Pt", "space_group": "F-43m", "property": "optical response and colour of a metal", "method": {"name": "r²SCAN", "program": "dft", "known_error": "In our tests on 21 metals, its reflectance near 633 nm missed the measured one by 4 percentage points in the median, but by 19 to 28 in copper, TiN and AuAl₂, and in an earlier test by 38 in VN."}, "notes": ["The spectrum is that of independent particles, without local fields or spin–orbit coupling. The free electrons' damping isn't calculated, but taken as 0.1 eV. The transitions between bands are smeared by 0.1 eV, and their lifetimes, which would smooth peaks and dips, are left out.", "A reflectance is a flat surface's at normal incidence, and the colour is that of its mirror reflection in daylight. They and ε are means over polarisations. The film is free-standing and has that mean ε, and the sunlight is AM1.5G. The sphere is far smaller than the wavelength, and a value for a range is a mean over photon energy.", "These are the figures of the magnetic order that is given, and can change much with that order. The plasma energy and colour can be far off if the moments are false. Its magnetic order, with its orbitals, has less symmetry than the structure, and so adds to any difference between polarisations. Domains, or warmth, would average that part out.", "The lowest plasmon is taken as the first energy at which ε₁ rises through zero with an ε₂ under 2, or under 5 if that zero is sharp. The strongest peak of energy loss can lie far higher. Over 8 eV ε₁ often grazes zero, so the plasmon can be many eV wide, and another zero could have counted. Its energy hasn't been tested against measurement."], "caution": "The crystal's structure or ground state is in some doubt; see the notes after the results.", "values": {"unscreened_plasma_energy_of_free_electrons_eV": 3.66, "polarisation_of_plasmon_and_onset": "in the direction in which the crystal conducts best", "lowest_plasmon_eV": 12.6, "interband_onset_eV": null, "reflectance_percent": {"450 nm": 62, "550 nm": 64, "633 nm": 63, "650 nm": 64}, "permittivity_at_633_nm": {"ε1": 1.4, "ε2": 39}, "interband_ε2": {"0.5 eV": 86, "0.75 eV": 73, "1 eV": 59, "1.25 eV": 50, "1.5 eV": 43, "2 eV": 39, "3 eV": 22, "5 eV": 15}, "colour_CIELAB": {"L*": 84, "a*": 0, "b*": 1, "C*": 1}, "sunlight_absorbed_by_an_opaque_piece_percent": 35, "daylight_through_a_10_nm_film_percent": 11, "width_of_hyperbolic_range_eV": null, "absorption_of_a_small_sphere_in_water_um2_per_um3": {"400 to 700 nm": 8.8, "700 to 1350 nm": 2.9}, "mean_interband_ε2_from_800_to_2500_nm": 61}, "structure": {"cell": {"a": 6.73}, "sites": [["W", "4a", 0, 0, 0], ["Cr", "16e", 0.6263, 0.6263, 0.6263], ["Pt", "4c", 0.25, 0.25, 0.25]], "relaxed_in": "r²SCAN", "starting_structure": "a calculated one from the Alexandria database"}, "ground_state": {"method": "r²SCAN", "program": "dft", "energy_above_hull_meV_per_atom": 332, "magnetic_order": "antiferromagnetic", "kind_of_order_is_decided_in_this_method": false}, "notes_on_the_results": {"notes": ["The free electrons' plasma energy is 3.66 eV (3.8 at 45° from b, 3.8 at 45° from c and 3.4 along a). The plasmon is given for light polarised in the direction in which the crystal conducts best. That polarisation's ε₁ first rises through zero at 0.82 eV, but with an ε₂ of 67 that is too damped to count as a plasmon. The lowest zero that is sharp, or has little loss, is the plasmon at 12.60 eV.", "For light polarised in the direction in which the crystal conducts best, the ε₂ of the transitions between bands is already over 1 at 0.3 eV, the lowest energy that is looked at, so no onset is given. A clear window, in which it stays under 1 just above the plasmon, is looked for only where the plasmon lies under 5 eV.", "The absorption of a small sphere of it in water has no strong, clear peak between 0.5 and 5 eV, but rises to 35 μm² per μm³ by 5 eV. The sphere's plasmon needs ε₁ near −3.5 and a small ε₂.", "From 0.44 eV to 0.81 eV, ε₁ is negative for one polarisation and positive for another, and that is the widest of several such stretches. But to count as hyperbolic it has to be larger in size than ε₂ in both, and no such range is 0.05 eV wide. Within that stretch it comes nearest at 0.47 eV, where ε is −13 + 105i at 45° from b and 11 + 83i along a.", "The order of its spins splits polarisations that the structure makes alike, so its contrast between polarisations and any hyperbolic range may owe something to that order, and aren't given as values.", "The remaining notes are on the crystal's structure and ground state.", "The magnetic order is undecided, since the lowest states are too close to rank with confidence. DFT often gives a metal weak moments that the real one lacks, so this one's may not be real.", "In its magnetic order, a distortion strains the crystal by up to 0.6%, which is averaged out in the structure that is given."]}, "run_times": {"this_property": ["r²SCAN single point with independent-particle optics (6 atoms, 1,152 k-points, 576-point k-mesh for the optics, 100 bands, k·p interpolation between the k-points, spin-polarised): 4.7 min on 4 vCPUs (Intel Xeon)."]}}